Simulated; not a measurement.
{"formula": "MgB2", "space_group": "P6/mmm", "property": "relaxed structure and ground state", "method": {"name": "optB88-vdW", "program": "VASP 6.6.1", "in_general": "The crystal is relaxed with density functional theory in VASP, a plane-wave PAW code, using optB88-vdW, a nonlocal van der Waals functional, with spin. DFT starts from a learned potential's guess (PET-MAD or PET-OMat) where that lies near the starting structure, and from the starting structure too where the guess goes far. A few collinear magnetic orders are tried wherever a moment survives, and the relaxation keeps the starting symmetry unless such an order lowers it. All this is at 0 K, for perfectly ordered crystals, without zero-point energy, spin–orbit coupling or a Hubbard U. VASP gives the energies, forces and stresses, and our own optimiser moves the atoms and the cell, with the stress corrected for the finite cutoff."}, "structure": {"cell": {"a": 3.074, "c": 3.512}, "sites": [["Mg", "1a", 0, 0, 0], ["B", "2d", "1/3", "2/3", 0.5]], "relaxed_in": "optB88-vdW", "starting_structure": "a measured one from the Crystallography Open Database", "before_relaxation": {"space_group": "P6/mmm", "cell": {"a": 3.085, "c": 3.523}, "sites": [["Mg", "1a", 0, 0, 0], ["B", "2d", "1/3", "2/3", 0.5]]}}, "values": {"volume_Å3_per_atom": 9.58, "density_g_per_cm3": 2.65, "formation_energy_eV_per_atom": -0.194, "band_gap_eV": 0.0, "magnetic_order": "none"}, "measured": ["Measured at an unlisted temperature: a = 3.085 Å and c = 3.523 Å (J. Appl. Chem. USSR, engl. trans. 44, 970, 1971; COD 1000026). The relaxed volume is 1.0% smaller."], "notes_on_the_results": {"notes": ["Relaxed MgB₂: space group P6/mmm, 3 atoms in the primitive cell, 9.58 Å³ per atom, 2.65 g/cm³", "Neighbours: Mg has 12 B at 2.50 Å and 6 Mg at 3.07 Å. B has 3 B at 1.77 Å and 6 Mg at 2.50 Å.", "Formation energy: −0.194 eV per atom, from hcp Mg (space group P6_3/mmc) and α-rhombohedral B (space group R-3m).", "Magnetism: no moments survive from a start with parallel spins.", "Band gap (optB88-vdW): none, so it is a metal. The density of states at the Fermi level, averaged over about 0.1 eV, is 0.24 per eV per atom."]}, "run_times": {"this_calculation": ["VASP, optB88-vdW single point (3 atoms, 6×6×6 k-mesh, spin-polarised, light settings): 10 s on 16 vCPUs (AMD EPYC).", "The learned potential PET-OMat, finite-difference Hessian to precondition DFT's relaxation, 2 runs (3 atoms): 7 to 9 s each on 4 vCPUs (AMD EPYC).", "VASP, optB88-vdW relaxation, 2 runs (3 atoms): 34 s (900 k-points, 3 steps) and 39 s (4,335 k-points, 4 steps) on 16 vCPUs (AMD EPYC).", "VASP, optB88-vdW single point with band energies (3 atoms, 1,859 k-points, bands at 288 k-points): 16 s on 16 vCPUs (AMD EPYC).", "Together these used 27 vCPU-minutes."]}}